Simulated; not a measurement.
{"formula": "CsTi3Bi5", "space_group": "P6/mmm", "property": "cell", "units": {"volume": "Å³ per atom", "a": "Å", "c": "Å"}, "notes": ["A calculated cell leaves out zero-point and thermal expansion, unless its method names them.", "The starting structure is a calculated one from the Open Quantum Materials Database, with 9 atoms in the primitive cell.", "Each ground state has the lowest of a few collinear magnetic orders, which needn't be the real crystal's.", "A method without structure_from relaxed the crystal itself. Its time sums all of its runs on this crystal, with any search of magnetic orders. A method with structure_from starts from that ground state, whose runs its time leaves out, and so does one with relaxed_again_from, which then relaxes the crystal by its own method. Runs on elements and free atoms, which many crystals share, are mostly left out too. Machines differ, so like runs' times can differ severalfold. K-points are counted before symmetry."], "calculated": {"the local density approximation": [{"method": "LDA", "program": "our DFT code", "values": {"volume": 28.5, "a": 5.676, "c": 9.193}, "magnetic_order": "none", "vCPU_hours": 0.37, "longest_run": "Our DFT code, LDA relaxation (9 atoms, 196 k-points, 6 steps): 39 s on 4 vCPUs (Intel Xeon)"}], "GGAs": [{"method": "AM05", "program": "VASP 6.6.1", "values": {"volume": 31.05, "a": 5.731, "c": 9.825}, "magnetic_order": "none"}, {"method": "BLYP", "program": "our DFT code", "values": {"volume": 35.6, "a": 5.914, "c": 10.576}, "magnetic_order": "none", "vCPU_hours": 0.65, "longest_run": "Our DFT code, BLYP relaxation (9 atoms, 196 k-points, 6 steps): 52 s on 4 vCPUs (Intel Xeon)"}, {"method": "PBE", "program": "our DFT code", "values": {"volume": 32.53, "a": 5.819, "c": 9.984}, "magnetic_order": "none", "vCPU_hours": 0.5, "longest_run": "Our DFT code, PBE single point (18 atoms, 72 k-points, spin-polarised, light settings): 82 s on 4 vCPUs (Intel Xeon)"}, {"method": "PBEsol", "program": "our DFT code", "values": {"volume": 29.87, "a": 5.735, "c": 9.437}, "magnetic_order": "none", "vCPU_hours": 0.52, "longest_run": "Our DFT code, PBEsol single point (18 atoms, 72 k-points, spin-polarised, light settings): 88 s on 4 vCPUs (Intel Xeon)"}, {"method": "revPBE", "program": "our DFT code", "values": {"volume": 34.38, "a": 5.861, "c": 10.4}, "magnetic_order": "none", "vCPU_hours": 0.82, "longest_run": "Our DFT code, revPBE single point (18 atoms, 72 k-points, spin-polarised, light settings): 74 s on 16 vCPUs (Intel Xeon)"}, {"method": "RPBE", "program": "our DFT code", "values": {"volume": 34.92, "a": 5.879, "c": 10.5}, "magnetic_order": "none", "vCPU_hours": 0.58, "longest_run": "Our DFT code, RPBE relaxation (9 atoms, 196 k-points, 6 steps): 49 s on 4 vCPUs (Intel Xeon)"}, {"method": "PBEsol, at 300 K with vibrations, on the crystal relaxed again in that", "program": "Our DFT code; the learned potential PET-OMAD; the learned potential PET-MAD; the learned potential PET-OMat", "relaxed_again_from": "r²SCAN+rVV10", "calculation": "quasi-harmonic phonons", "notes": ["Learned potentials only chose its wavevectors and screened its stability."], "values": {"volume": 30.46}, "details": {"volume": "and 29.84 without them"}, "vCPU_hours": 1.2, "longest_run": "Our DFT code, PBEsol single point (18 atoms, 54 k-points): 39 s on 16 vCPUs (Intel Xeon)"}], "GGAs with dispersion forces": [{"method": "BEEF-vdW", "program": "VASP 6.6.1", "values": {"volume": 33.07, "a": 5.862, "c": 10.003}, "magnetic_order": "none"}, {"method": "optB86b-vdW", "program": "VASP 6.6.1", "values": {"volume": 30.12, "a": 5.781, "c": 9.365}, "magnetic_order": "none"}, {"method": "optB88-vdW", "program": "VASP 6.6.1", "values": {"volume": 30.83, "a": 5.812, "c": 9.485}, "magnetic_order": "none"}, {"method": "PBE+D3", "program": "our DFT code", "values": {"volume": 29.3, "a": 5.755, "c": 9.195}, "magnetic_order": "none", "vCPU_hours": 0.39, "longest_run": "Our DFT code, PBE+D3 relaxation (9 atoms, 196 k-points, 6 steps): 44 s on 4 vCPUs (Intel Xeon)"}, {"method": "rev-vdW-DF2", "program": "VASP 6.6.1", "values": {"volume": 30.39, "a": 5.789, "c": 9.424}, "magnetic_order": "none"}, {"method": "revPBE+D3", "program": "our DFT code", "values": {"volume": 28.53, "a": 5.729, "c": 9.034}, "magnetic_order": "none", "vCPU_hours": 0.45, "longest_run": "Our DFT code, revPBE+D3 single point (18 atoms, 72 k-points, spin-polarised, light settings): 58 s on 4 vCPUs (Intel Xeon)"}, {"method": "rVV10", "program": "VASP 6.6.1", "values": {"volume": 31.19, "a": 5.866, "c": 9.421}, "magnetic_order": "none"}, {"method": "vdW-DF-cx", "program": "VASP 6.6.1", "values": {"volume": 29.53, "a": 5.757, "c": 9.259}, "magnetic_order": "none"}, {"method": "vdW-DF2", "program": "VASP 6.6.1", "values": {"volume": 34.43, "a": 5.979, "c": 10.008}, "magnetic_order": "none"}, {"method": "vdW-DF3-opt2", "program": "VASP 6.6.1", "values": {"volume": 30.14, "a": 5.78, "c": 9.375}, "magnetic_order": "none"}], "meta-GGAs": [{"method": "LAK", "program": "VASP 6.6.1", "values": {"volume": 33.37, "a": 5.924, "c": 9.882}, "magnetic_order": "none"}, {"method": "MS2", "program": "VASP 6.6.1", "values": {"volume": 30.69, "a": 5.757, "c": 9.623}, "magnetic_order": "none"}, {"method": "revTPSS", "program": "VASP 6.6.1", "values": {"volume": 30.41, "a": 5.77, "c": 9.493}, "magnetic_order": "none"}, {"method": "r²SCAN", "program": "our DFT code", "values": {"volume": 31.6, "a": 5.802, "c": 9.753}, "magnetic_order": "none", "vCPU_hours": 0.42, "longest_run": "Our DFT code, r²SCAN single point (18 atoms, 72 k-points, spin-polarised, light settings): 24 s on 4 vCPUs (AMD EPYC)"}, {"method": "r²SCAN", "program": "VASP 6.6.1", "values": {"volume": 31.59, "a": 5.801, "c": 9.755}, "magnetic_order": "none"}, {"method": "r²SCAN+D3", "program": "our DFT code", "values": {"volume": 30.12, "a": 5.773, "c": 9.394}, "magnetic_order": "none", "vCPU_hours": 0.59, "longest_run": "Our DFT code, r²SCAN+D3 single point (18 atoms, 72 k-points, spin-polarised, light settings): 55 s on 4 vCPUs (Intel Xeon)"}, {"method": "r²SCAN+D4", "program": "our DFT code", "values": {"volume": 30.83, "a": 5.788, "c": 9.565}, "magnetic_order": "none", "vCPU_hours": 0.59, "longest_run": "Our DFT code, r²SCAN+D4 single point (9 atoms, 144 k-points, spin-polarised, light settings): 43 s on 4 vCPUs (Intel Xeon)"}, {"method": "r²SCAN+rVV10", "program": "our DFT code", "values": {"volume": 30.23, "a": 5.782, "c": 9.396}, "magnetic_order": "none", "vCPU_hours": 0.55, "longest_run": "Our DFT code, r²SCAN+rVV10 relaxation (9 atoms, 196 k-points, 5 steps): 42 s on 4 vCPUs (Intel Xeon Platinum 8259CL)"}, {"method": "SCAN", "program": "VASP 6.6.1", "values": {"volume": 30.96, "a": 5.762, "c": 9.69}, "magnetic_order": "none"}, {"method": "r²SCAN+rVV10, at 300 K with vibrations", "program": "Our DFT code; the learned potential PET-OMAD; the learned potential PET-MAD; the learned potential PET-OMat", "structure_from": "r²SCAN+rVV10", "calculation": "quasi-harmonic phonons", "values": {"volume": 30.75}, "details": {"volume": "and 30.23 without them"}, "vCPU_hours": 31, "longest_run": "Our DFT code, r²SCAN+rVV10 single point (36 atoms, 30 k-points): 6.4 min on 16 vCPUs (Intel Xeon)"}], "hybrid functionals": [{"method": "B3LYP", "program": "our DFT code", "values": {"volume": 34.02, "a": 5.83, "c": 10.401}, "magnetic_order": "none", "vCPU_hours": 6.4, "longest_run": "Our DFT code, B3LYP single point (9 atoms, 75 k-points, spin-polarised): 9.0 min on 16 vCPUs (Intel Xeon)"}, {"method": "HSE06", "program": "our DFT code", "values": {"volume": 31.67, "a": 5.762, "c": 9.913}, "magnetic_order": "ferromagnetic, too faint to trust", "vCPU_hours": 6.9, "longest_run": "Our DFT code, HSE06 relaxation (9 atoms, 75 k-points, spin-polarised, 6 steps): 9.9 min on 16 vCPUs (Intel Xeon)"}, {"method": "HSE06+D3", "program": "our DFT code", "values": {"volume": 27.68, "a": 5.668, "c": 8.954}, "magnetic_order": "ferromagnetic, too faint to trust", "vCPU_hours": 8.0, "longest_run": "Our DFT code, HSE06+D3 relaxation (9 atoms, 75 k-points, spin-polarised, 6 steps): 10 min on 16 vCPUs (Intel Xeon)"}, {"method": "HSEsol", "program": "our DFT code", "values": {"volume": 30.03, "a": 5.701, "c": 9.602}, "magnetic_order": "ferromagnetic, too faint to trust", "vCPU_hours": 7.1, "longest_run": "Our DFT code, HSEsol relaxation (9 atoms, 75 k-points, spin-polarised, 6 steps): 7.2 min on 16 vCPUs (AMD EPYC)"}, {"method": "PBE0", "program": "our DFT code", "values": {"volume": 31.48, "a": 5.745, "c": 9.912}, "magnetic_order": "none", "vCPU_hours": 6.3, "longest_run": "Our DFT code, PBE0 relaxation (9 atoms, 75 k-points, 6 steps): 8.1 min on 16 vCPUs (Intel Xeon)"}, {"method": "r²SCAN0", "program": "our DFT code", "values": {"volume": 31.15, "a": 5.764, "c": 9.743}, "magnetic_order": "none", "vCPU_hours": 8.8, "longest_run": "Our DFT code, r²SCAN0 relaxation (9 atoms, 75 k-points, spin-polarised, 4 steps): 15 min on 16 vCPUs (Intel Xeon)"}, {"method": "r²SCANh", "program": "our DFT code", "values": {"volume": 31.39, "a": 5.782, "c": 9.758}, "magnetic_order": "ferromagnetic, too faint to trust", "vCPU_hours": 6.4, "longest_run": "Our DFT code, r²SCANh relaxation (9 atoms, 75 k-points, spin-polarised, 4 steps): 9.1 min on 16 vCPUs (Intel Xeon)"}]}, "without_a_value": [{"methods": ["OFR2 in VASP"], "why": "Our set-up doesn't run it."}, {"methods": ["AFQMC on the volume"], "why": "Our set-up doesn't run it: As it's set up here, AFQMC walks closed shells at one k-point, so it takes only an insulator without moments, and this crystal isn't one."}]}